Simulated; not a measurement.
{"formula": "SnGeO3", "space_group": "R-3", "property": "Raman spectrum", "method": {"name": "harmonic modes at Γ, from force constants by displacements in r²SCAN+rVV10, and Born charges and Raman tensors by perturbation theory in r²SCAN, with Placzek's formula for a powder's areas at 532 nm and 300 K, off resonance", "program": "The DFT code, with our own scripts for the modes, their symmetries and their areas", "known_error": "In our tests on 40 insulators, half of 110 measured Raman lines were met within 1.4%, and nine in ten within 7%; the line of largest area was the one that is measured strongest in 8 of 10 crystals (whose spectra we took from memory), and no efficiency was set against a measured one."}, "notes": ["Strongest means of largest area. Widths aren't calculated, and a narrow line may stand taller.", "Only a few kinds of bond are examined in naming a mode's motion, so it may also stretch others.", "The values leave out spin–orbit coupling.", "The remaining notes are on the crystal's structure and ground state.", "The gap in r²SCAN+rVV10 is typically 20 to 30% too narrow, by our tests."], "caution": "Some of these results are doubtful; see the notes after them.", "structure": {"cell": {"a": 4.924, "c": 20.861}, "sites": [["Sn", "6c", 0, 0, 0.1055], ["Ge", "6c", 0, 0, 0.3332], ["O", "18f", 0.0005, 0.3638, 0.0499]], "relaxed_in": "r²SCAN+rVV10", "starting_structure": "a calculated one from the Open Quantum Materials Database"}, "values": {"lines_allowed_by_symmetry": 10, "strongest_line_cm-1": 119, "strongest_line_percent_of_area": 49, "strongest_line_efficiency_1e-9_per_cm_per_sr": 800, "total_efficiency_1e-9_per_cm_per_sr": 1600, "lines": [{"frequency_cm-1": 119, "symmetry": "Eg", "area_percent_of_strongest": 100, "kinetic_energy_and_motion": "Sn 98%"}, {"frequency_cm-1": 180, "symmetry": "Ag", "area_percent_of_strongest": 80, "kinetic_energy_and_motion": "Sn 98%"}, {"frequency_cm-1": 190, "symmetry": "Ag", "area_percent_of_strongest": "<1", "kinetic_energy_and_motion": "Ge 96%"}, {"frequency_cm-1": 249, "symmetry": "Eg", "area_percent_of_strongest": 2, "kinetic_energy_and_motion": "O 92%"}, {"frequency_cm-1": 369, "symmetry": "Eg", "area_percent_of_strongest": 15, "kinetic_energy_and_motion": "Ge 90%"}, {"frequency_cm-1": 397, "symmetry": "Ag", "area_percent_of_strongest": 2, "kinetic_energy_and_motion": "O 100%"}, {"frequency_cm-1": 486, "symmetry": "Eg", "area_percent_of_strongest": 2, "kinetic_energy_and_motion": "O 99%; stretches Ge–O"}, {"frequency_cm-1": 601, "symmetry": "Ag", "area_percent_of_strongest": "<1", "kinetic_energy_and_motion": "O 96%; stretches Ge–O"}, {"frequency_cm-1": 695, "symmetry": "Eg", "area_percent_of_strongest": "<1", "kinetic_energy_and_motion": "O 98%; stretches Ge–O"}, {"frequency_cm-1": 730, "symmetry": "Ag", "area_percent_of_strongest": "<1", "kinetic_energy_and_motion": "O 98%; stretches Ge–O"}], "optical_modes_by_where_symmetry_allows_them": {"Raman": "5Ag + 5Eg", "infrared": "4Au + 4Eu"}, "mean_electronic_permittivity": 4.43}, "ground_state": {"method": "r²SCAN+rVV10", "program": "dft", "energy_above_hull_meV_per_atom": 22, "magnetic_order": "none"}, "notes_on_the_results": {"notes": ["The line at 180 cm⁻¹ is 80% as strong as the strongest, so a small error could make them change places.", "A separate calculation of its harmonic spectrum, by frozen waves, found no imaginary mode at its own wavevectors.", "The remaining notes are on the crystal's structure and ground state.", "Only estimates put some other structures of this formula higher, so one may still be lower. They rest partly on a stored DFT result in the DFT code's r²SCAN, shifted by a fit to the scale of the DFT code's r²SCAN+rVV10, and partly on structures that a learned potential relaxed, and DFT didn't."]}, "run_times": {"this_property": ["r²SCAN+rVV10 finite-difference Γ-point phonons with their ground state (10 atoms, 81 k-points): 31 s on 16 vCPUs (AMD EPYC).", "r²SCAN DFPT permittivity and Born charges with their ground state (10 atoms, 81 k-points, further k-points of its own for the field's response): 12 s on 16 vCPUs (AMD EPYC).", "r²SCAN DFPT Raman tensors and χ⁽²⁾ with their ground state (10 atoms, 4×4×4 k-mesh, 5×5×5 k-mesh for the density and further k-points of its own for the field's response): 58 s on 16 vCPUs (AMD EPYC).", "Together these used 27 vCPU-minutes."]}}